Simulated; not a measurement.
{"formula": "Y2ScPt2In3", "space_group": "Amm2", "property": "orbital make-up of the electronic states", "method": {"name": "r²SCAN, with Löwdin's projections of the states", "program": "our DFT code", "known_error": "In our tests on 61 crystals, our DFT code and VASP agreed within 0.05 eV on a centre and 1 point on a share nine times in ten, but another choice of orbitals often changes a share by 10 to 60% of itself, and typically moves a centre by 0.1 eV, or by 0.3 for an early metal's d and 0.7 for a metal's p."}, "notes": ["Our DFT code projects the states on free atoms' orbitals, made orthogonal by Löwdin's method, and our own script averages over energy, so counts and shares are approximate.", "A shell's centre is the mean energy of the middle 80% of its filled states, over all its element's atoms, and its marks are the means around their 10% and 90% points. Its count includes its share of the bonds, so a formally empty shell has one too.", "Energies are from the Fermi level, and states are counted down to −12 eV, or −17 for Y 4d, Sc 3d, In 5s and In 5p. A shell may have gaps between its marks, so its centre is a mean and needn't be a level. Weight in a distant band can pull a mark far out, and the centre too.", "Densities of states are of both spins, and are converged to about 5%, except beside narrow peaks and in dips. Those at the Fermi level are averaged over about 0.1 eV, so beside a steep edge they take in its tail.", "The rest of the states lies in shells that aren't named, such as most elements' outer s, or in no orbital, as between the atoms. Most metals' empty p shells aren't projected on, so their neighbours' counts and shares take in part of that weight.", "The d shells of Y and Sc are wide enough to take in part of the neighbours' states, so their weight in the filled states and at the Fermi level can be too high.", "These states are calculated without spin–orbit coupling, which would split In 5p and Pt 5d."], "values": {"filled_shells": {"Y 4d": {"electrons_per_atom": 2.1, "centre_eV": -2.65, "lower_mark_eV": -5.6, "upper_mark_eV": -0.4}, "Sc 3d": {"electrons_per_atom": 1.7, "centre_eV": -2.34, "lower_mark_eV": -5.0, "upper_mark_eV": -0.3}, "Pt 5d": {"electrons_per_atom": 9.0, "centre_eV": -3.56, "lower_mark_eV": -4.4, "upper_mark_eV": -2.4}, "In 5s": {"electrons_per_atom": 1.1, "centre_eV": -5.77, "lower_mark_eV": -8.0, "upper_mark_eV": -2.1}, "In 5p": {"electrons_per_atom": 2.2, "centre_eV": -2.59, "lower_mark_eV": -6.2, "upper_mark_eV": -0.5}}, "states_at_the_fermi_level_per_eV_per_atom": 0.54, "mean_states_per_eV_per_atom_in_ranges_from_the_fermi_level": {"−1.5 to 0 eV": 0.55, "−0.3 to 0 eV": 0.5, "0 to 0.3 eV": 0.55, "0 to 1.5 eV": 0.5}, "shares_at_the_fermi_level_percent": {"Y 4d": 32, "In 5p": 30, "Sc 3d": 18, "Pt 5d": 6, "In 5s": 2, "the rest": 11}, "states_at_the_fermi_level_per_eV_per_atom_of_its_element": {"Y 4d": 0.69, "Sc 3d": 0.8, "Pt 5d": 0.13, "In 5s": 0.033, "In 5p": 0.42}}, "structure": {"cell": {"a": 3.544, "b": 13.263, "c": 7.594}, "sites": [["Y", "4d", 0, 0.2106, 0], ["Sc", "2a", 0, 0, 0.3656], ["Pt", "4e", 0.5, 0.1588, 0.2936], ["In", "2b", 0.5, 0, 0.026], ["In", "4e", 0.5, 0.1131, 0.6705]], "relaxed_in": "r²SCAN", "starting_structure": "a calculated one from the Open Quantum Materials Database"}, "ground_state": {"method": "r²SCAN", "program": "our DFT code", "energy_above_hull_meV_per_atom": 34, "magnetic_order": "none"}, "notes_on_the_results": {"notes": ["Within 1.5 eV of the Fermi level the density of states, per eV and atom and averaged over about 0.1 eV, is highest (0.73) at −0.95 eV. It stays above half of that from −1.53 to +0.47 eV, which reaches beyond those 1.5 eV. Within 1.5 eV of the Fermi level it is lowest (0.36) at +0.55 eV."]}, "run_times": {"this_property": ["Our DFT code, r²SCAN single point with density of states (8 atoms, 360 k-points, 1,900-point k-mesh for the density of states): 54 s on 16 vCPUs (AMD EPYC)."]}}